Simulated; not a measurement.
{"formula": "Fe6ZnGe", "space_group": "P-6m2", "property": "magnetic moments under pressure", "method": {"name": "r²SCAN, from cells of slightly less and more volume with the shape and atoms relaxed, at 0 K", "program": "dft", "known_error": "In our tests of r²SCAN on three strongly magnetic metals, the net moment's fall with pressure was within 12% of the measured one in two of them, but three times too small in YFe₂, and in 29 crystals whose d ln m/d ln V was 1 or more, another meta-GGA found no magnetic order in half, and typically differed by a factor of two in the rest."}, "notes": ["The remaining notes are on the crystal's structure and ground state.", "r²SCAN puts the magnetic metals Cr, Fe and Co too low in energy beside many of their compounds, so one that has been made can seem unstable, most of all where that element is among its competing phases.", "r²SCAN can give a metal moments that are too large, or that the real one lacks, and can choose the wrong order."], "caution": "Some of these results are doubtful; see the notes after them.", "structure": {"cell": {"a": 5.168, "c": 4.216}, "sites": [["Fe", "3j", 0.5067, 0.4933, 0], ["Fe", "3k", 0.8268, 0.1732, 0.5], ["Zn", "1a", 0, 0, 0], ["Ge", "1d", "1/3", "2/3", 0.5]], "relaxed_in": "r²SCAN", "starting_structure": "a calculated one from the Alexandria database"}, "values": {"log_moment_slope_with_log_volume": 0.7, "hydrostatic_bulk_modulus_GPa": 144}, "ground_state": {"method": "r²SCAN", "program": "dft", "energy_above_hull_meV_per_atom": 45, "magnetic_order": "ferromagnetic"}, "notes_on_the_results": {"notes": ["With 2% less and more volume (steps of 0.02 in ln V), and the shape and atoms relaxed, in the same magnetic order, the pressure changes by +3.09 and −2.65 GPa, which is a bulk modulus of 144 GPa. Each 1% of volume changes a by 0.37% and c by 0.26%.", "The integral of the spin density's size, which is 2.14 μB per atom, changes by −1.34% when squeezed and by +1.48% when stretched, so d ln m/d ln V is 0.70. The net moment changes by −0.186 and +0.229 μB per formula unit.", "Its elastic constants didn't settle whether the structure is mechanically stable, and these results are for it with its symmetry kept."]}, "run_times": {"this_property": ["r²SCAN relaxation in a fixed cell, 5 runs (8 atoms, 1,200 k-points, spin-polarised, 3 steps): 21 to 37 s each on 16 vCPUs, summing to 2.1 min."]}}